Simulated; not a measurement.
{"formula": "NaNpH2Cl8", "space_group": "P-1", "property": "relaxed structure and formation energy", "method": {"name": "r²SCAN+rVV10", "program": "dft", "known_error": "On molecular and organic crystals with hydrogen in our tests, none with a Hubbard U, it put 14 formation energies 0.1 eV per atom below their measured enthalpies, and made volumes 5% too small, on average."}, "notes": ["A learned potential took the relaxation's first steps, and DFT finished it. No distortion of lower symmetry was looked for, except any that an order of spins or orbitals brings, so the crystal may be unstable against one.", "The values with spin–orbit coupling rest on a further run, with no atom moved and the spins started along c. All the others leave it out. With Pa to Cm we haven't tested the coupling's effect on the formation energy against measurement, and it can differ much between functionals and between programs.", "The hull is built from a list of measured and predicted phases of these elements, in the same method. Most of those were relaxed by a learned potential and then loosely by DFT, which in a few left the potential's cell as it was.", "In our tests the cohesive energies of Th to Cm missed by up to 1 eV per atom.", "A label such as Cl1 counts that element's sites, in the structure's order.", "The crystal's structure is within 0.1 Å of space group C2/m.", "Through its 6 Cl, Na shares edges with 2 Np. Through its 6 Cl, Np shares edges with 2 Na.", "The formation energy is relative to bcc Na, α-Np, H₂ molecules and Cl₂ molecules.", "Our list of phases has no other structure of this formula, so none was compared.", "A partly filled 5f shell has several states in r²SCAN, and a calculation can end in one that is up to 0.1 eV per atom above the lowest, with another gap and another ranking of the magnetic orders.", "The moments on neptunium are the spins alone, without the orbital moment, which opposes the spin and is usually as large or larger. The real moments on neptunium, and their order, may be quite different, or they may vanish.", "Neptunium has no stable isotope, so this crystal is radioactive.", "With spin–orbit coupling a gap in r²SCAN+rVV10 is usually too narrow, so it needn't be nearer the real one than the gap without.", "r²SCAN+rVV10 can choose the wrong magnetic order, or give one to a crystal that really has none."], "caution": "Some of these results are doubtful; see the notes after them.", "values": {"formation_energy_eV_per_atom": -1.495, "energy_above_hull_meV_per_atom": 15, "cohesive_energy_eV_per_atom": 3.26, "band_gap_eV": 1.03, "gap_is_direct": false, "least_direct_gap_eV": 1.09, "density_g_per_cm3": 3.02, "volume_Å3_per_atom": 25.01, "magnetic_order": "ferromagnetic", "kind_of_order_is_decided_in_this_method": false, "net_moment_μB_per_formula_unit": 2.0, "formation_energy_with_spin_orbit_eV_per_atom": -1.505, "band_gap_with_spin_orbit_eV": 0.93, "dimensions_of_bonding": 1, "is_polar": false, "nearest_neighbours_Å": {"H–Cl": 1.29, "Np–Cl": 2.49, "Na–Cl": 2.78}, "neighbours": {"Na": "6 Cl (4 at 2.78 and 2 at 2.82 Å) [NaCl₆ octahedron, angles 80 to 100°]", "Np": "6 Cl (2 at 2.49 and 4 at 2.53 Å) [NpCl₆ octahedron]", "H": "1 Cl at 1.29 Å, facing 1 Cl at 2.50 Å (Cl–H···Cl 169°)", "Cl1 and Cl2": "1 Np at 2.53 Å and 1 Na at 2.78 Å", "Cl3": "1 Np at 2.49 Å", "Cl4": "1 H at 1.29 Å and 1 Na at 2.82 Å"}, "shortest_distances_of_other_pairs_Å": {"Na–Np": 3.93}, "lowest_mixture_of_other_formulas": [{"formula": "Na2NpCl6", "space_group": "P4_2/mnm", "share_of_atoms": 0.375, "formation_energy_eV_per_atom": -2.19, "structure_is_from": "Alexandria"}, {"formula": "HCl", "space_group": "Cmc2_1", "share_of_atoms": 0.333, "formation_energy_eV_per_atom": -0.632, "structure_is_from": "the Materials Project"}, {"formula": "NpCl6", "space_group": "P-3m1", "share_of_atoms": 0.292, "formation_energy_eV_per_atom": -1.637, "structure_is_by_analogy": true}], "energy_above_that_mixture_meV_per_atom": 15}, "structure": {"cell": {"a": 6.292, "b": 6.329, "c": 7.856, "alpha": 89.39, "beta": 89.36, "gamma": 73.65}, "sites": [["Na", "1a", 0, 0, 0], ["Np", "1b", 0, 0, 0.5], ["H", "2i", 0.2852, 0.2834, 0.1767], ["Cl", "2i", 0.2345, 0.7631, 0.2709], ["Cl", "2i", 0.2346, 0.7627, 0.729], ["Cl", "2i", 0.2462, 0.2474, 0.4913], ["Cl", "2i", 0.28, 0.2775, 0.0121]], "relaxed_in": "r²SCAN+rVV10", "before_relaxation": {"source": "a calculated one from the Alexandria database", "space_group": "P-1", "cell": {"a": 6.755, "b": 6.987, "c": 8.129, "alpha": 89.34, "beta": 89.61, "gamma": 87.27}, "sites": [["Na", "1a", 0, 0, 0], ["Np", "1b", 0, 0, 0.5], ["H", "2i", 0.2626, 0.306, 0.189], ["Cl", "2i", 0.1933, 0.8182, 0.2788], ["Cl", "2i", 0.2198, 0.8511, 0.7228], ["Cl", "2i", 0.2293, 0.2726, 0.4675], ["Cl", "2i", 0.2676, 0.3077, 0.0283]]}}, "notes_on_the_results": {"notes": ["The lowest orders that were compared lie within 1 meV per magnetic atom of each other, so in this method the crystal would order only below about 10 K, if at all, unless other pairs of spins couple more strongly.", "The crystal's relaxation moved far from the starting structure.", "The strongest bonds, judged by their lengths, form chains, and the shortest contact between those is H–Cl at 3.05 Å. Between atoms other than H it is Cl–Cl at 3.64 Å.", "The magnetic order is undecided, since the lowest states are too close to rank with confidence.", "The gap depends on the order: in r²SCAN+rVV10 and on the same k-points, another state, with opposed spins and no net moment, has a gap that is 0.07 eV wider.", "The band gap is indirect, from the zone-boundary point k = (0, 0.5, 0) to the zone-boundary point k = (0, 0, 0.5). Both edges of the gap belong to the majority spin. The least direct gap within one spin lies at the zone-boundary point k = (0, 0.5, 0.5). r²SCAN puts the filled 5f levels of neptunium too high and the empty ones too low, so the real gap may be much wider than r²SCAN's, as it was by 1.5 to 2 eV in our tests of three dioxides. Here k is in the reciprocal axes of the conventional cell."]}, "run_times": {"relaxation_and_ground_state": ["The learned potential PET-OMat, first guess at the structure, which DFT may not use (12 atoms): 9 s on 4 vCPUs (Intel Xeon).", "r²SCAN+rVV10 single point, 14 runs (spin-polarised): from 15 s (12 atoms, 54 k-points, light settings) to 87 s (12 atoms, 36 k-points) on 16 vCPUs, summing to 11 min.", "r²SCAN+rVV10 single point, 6 runs (12 atoms, 24 k-points, light settings): from 17 s to 64 s (spin-polarised) on 4 vCPUs, summing to 4.7 min.", "r²SCAN+rVV10 relaxation, unconverged (12 atoms, 36 k-points, spin-polarised, 30 steps): 11 min on 16 vCPUs (AMD EPYC).", "r²SCAN+rVV10 relaxation, 5 runs (spin-polarised): from 1.9 min (12 atoms, 36 k-points, 6 steps) to 8.2 min (24 atoms, 20 k-points, 18 steps) on 16 vCPUs (AMD EPYC), summing to 24 min.", "r²SCAN+rVV10 single point with band energies, 3 runs (12 atoms, spin-polarised): from 43 s (24 k-points, bands at 20 k-points) to 2.0 min (144 k-points, bands at 29 k-points) on 16 vCPUs, summing to 4.3 min.", "r²SCAN+rVV10+SOC single point with band energies, 2 runs (12 atoms, 24 k-points): 2.0 min (bands at 20 k-points) and 5.2 min (with a search for the band edges over many further k-points) on 16 vCPUs (AMD EPYC).", "Together these used 16 vCPU-hours."]}}